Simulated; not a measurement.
{"formula": "YAsO4", "space_group": "I4_1/amd", "property": "an insulator's gap by self-consistent GW, the same whatever the starting functional", "method": {"name": "QSGW, starting from the crystal as relaxed in r²SCAN", "program": "VASP 6.6.1; our DFT code", "as_run": ["QSGW, by VASP on top of our DFT code's G₀W₀, on the structure that r²SCAN relaxed in our DFT code, without spin–orbit coupling or phonons. Starting from HSE06, the levels and orbitals are iterated in both G and the screening."], "by_quantity": ["band gap, least direct gap: QSGW"], "in_general": "Quasiparticle self-consistent GW iterates the levels and orbitals until they reproduce themselves, so it doesn't depend on the starting functional. Its screening lacks the attraction between electrons and holes and is too weak, so its gaps were 0.55 eV wider than measured ones on average over 154 crystals (Großmann and colleagues, 2025). Spin–orbit coupling and phonons, which both narrow gaps, are left out. Our DFT code calculates the first step and VASP the further cycles. Our own scripts extrapolate the first step in plane waves and k-points, add the cycles' change, corrected for their coarse mesh, and interpolate onto denser bands."}, "notes": ["QSGW, by VASP on top of our DFT code's G₀W₀, on the structure that r²SCAN relaxed in our DFT code, without spin–orbit coupling or phonons. Starting from HSE06, the levels and orbitals are iterated in both G and the screening."], "caution": "Some of these results are doubtful; see the notes after them.", "values": {"band_gap_by_QSGW_in_eV": 8.56, "least_direct_gap_by_QSGW_in_eV": 8.56}, "structure": {"origin_choice": 2, "cell": {"a": 7.067, "c": 6.297}, "sites": [["Y", "4a", 0, 0.75, 0.125], ["As", "4b", 0, 0.25, 0.375], ["O", "16h", 0, 0.0686, 0.2008]], "relaxed_in": "r²SCAN", "starting_structure": "a calculated one from the Materials Project"}, "notes_on_the_results": {"notes": ["Band gap by QSGW: 8.56 eV, direct, at Γ. Other k-points, in another valley or along a flat band, lie so near an edge in energy that whether the gap is direct is too close to tell. Taken at face value, the valence band is about as high at a point near k = (0, 0, 0.25) as at Γ. Here k is in the reciprocal axes of the conventional cell.", "Between the two edge states HSE06 gives a gap of 6.11 eV, one step of GW from it gives 7.67 and QSGW gives 8.56."], "on_the_method": {"caveats": ["The numerical error is about ±0.12 eV, its largest part from the first step's extrapolations."], "uncertainty_of_the_calculation": {"band gap": "0.12 eV"}}}, "run_times": {"this_calculation": ["Our DFT code, G₀W₀@HSE06 quasiparticle energies with their ground state (12 atoms, 32 k-points, 407 bands, 100 eV screening cutoff): 1.9 min on 4 vCPUs (AMD EPYC).", "Our DFT code, G₀W₀@HSE06 quasiparticle energies with their ground state (12 atoms, 4×4×4 k-mesh, 407 bands, 100 eV screening cutoff): 30 s on 16 vCPUs (AMD EPYC).", "Our DFT code, G₀W₀@r²SCAN quasiparticle energies with their ground state, 4 runs (12 atoms, 4 k-points): from 10 s (407 bands, 100 eV screening cutoff) to 61 s (1,547 bands, 260 eV screening cutoff) on 4 vCPUs (AMD EPYC), summing to 1.9 min.", "Our DFT code, r²SCAN single point with band energies (12 atoms, 4×4×4 k-mesh, bands at 10 k-points): 6 s on 4 vCPUs (AMD EPYC)."]}}